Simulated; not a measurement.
{"title": "an adsorbed CuI taking I from the terrace, and leaving as CuI₂, on Cu(100) with 4 I on the cell's terrace", "sort": "a metal adatom's uptake of a ligand, and its desorption", "process": "chemical etching, by neutral molecules or atoms in a vacuum, with no ions, light or solvent", "equation": "*CuI + *I → CuI₂(g)", "notation": "A star marks an atom or group that is bound to the metal, and (g) one molecule in the gas. The adatom is written with every ligand that touches it, whether or not that also touches the terrace.", "surface": "Cu(100), with one Cu adatom as *CuI, and 4 further I on the terrace in each cell (3.9 per nm²). A learned potential relaxed 180 arrangements, and DFT 3 of the lowest that have just those ligands on the adatom, a further I near it and a whole terrace. The lowest that kept those ligands and the terrace in DFT is used, and another form may be lower.", "series": [{"series": "A metal's adatom takes a ligand from the terrace and desorbs (the element that it takes: I; the atoms of that element that it already has: 1; its other ligands, which are O atoms: 0; the atoms of that element on the cell's terrace: 4)", "what_changes": "the metal and its face", "here": "Cu on Cu(100)"}, {"series": "A metal's adatom takes a ligand from the terrace and desorbs (the metal and its face: Cu on Cu(100); the atoms of that element that it already has: 1; its other ligands, which are O atoms: 0; the atoms of that element on the cell's terrace: 4)", "what_changes": "the element that it takes", "here": "I"}, {"series": "A metal's adatom takes a ligand from the terrace and desorbs (the metal and its face: Cu on Cu(100); the element that it takes: I; the atoms of that element that it already has: 1; its other ligands, which are O atoms: 0)", "what_changes": "the atoms of that element on the cell's terrace", "here": 4}], "method": {"slab": "The slab was cut from the bulk crystal, with 4 atomic layers. The lowest 2 are held at the bulk's places. For this record DFT relaxed all but the 32 held atoms of the slab's 70 (Cu₆₅I₅), in a periodic cell of 10.07 by 10.07 Å at 90° (1.01 nm²) that is 20 Å high.", "dft": "Plane-wave PAW DFT, with a cutoff of 510 eV (around which the plane waves fade out), a 4×4 mesh of k-points shifted from Γ by 0.5 and 0.5 of a step, Gaussian smearing of 0.2 eV and a dipole correction. Each gas is one molecule in a box, at the same cutoff. Structures were converged on r²SCAN+rVV10's own forces, to 0.03 eV/Å unless a doubt says otherwise, by our optimiser, in which a learned potential only chooses the next point. Each energy is then a single point with a search for lower electronic states, magnetic ones included. The values in rev-vdW-DF2 and RPBE are such single points on r²SCAN+rVV10's structures, and not those methods' own minima or saddles. RPBE has no dispersion term, so can put a state that dispersion binds, as it does a large adsorbed molecule, far too high.", "search": "Paths were searched with the potential PET-MAD (PET-MAD-S 1.6, learned from r²SCAN without spin), with D3(BJ) added. From 8 choices of reacting atoms it relaxed 382 poses with the bonds half made, tried to climb from 12 of them to saddles, and drove the bonds from 40 other starts, and found 42 paths, repeats included. The choices were of these sorts: with I pulled along the terrace; with I pulled off the terrace. 4 of the lowest paths were then tried in DFT. The record gives the lowest, preferring those without side reactions. Each saddle has a negative curvature in DFT, and was followed down on both sides. A lower path, or another reaction altogether, may exist. Beside those counts, a second search from 49 new starts, with another learned potential, offered DFT one further path. The path that is given came from it.", "zero_point_terms": "They are harmonic, from the vibrations of 14 atoms at and around the reacting bonds, with all the others held.", "warnings": "The optimiser's points go through the program's interface for dynamics, which can warn of a trajectory's energy whenever the search jumps to an unrelated structure. A real change of electronic state at a given structure shows against its single point, and is then listed as a doubt."}, "known_errors": ["This sort of step hasn't been checked against measurements. In a related check of 14 measured bonds of H, O, Cl and I atoms to metals, r²SCAN+rVV10 overbound by a mean 12% (28% in the four with a halogen), where RPBE erred by 5%.", "In 25 such steps whose site and path were searched again, from other seeds and harder, the barrier moved by a mean 0.09 eV (16%). It fell by 0.1 to 0.2 eV in four, and rose by 0.1 to 0.5 eV in six. ", "Energies are electronic ones, extrapolated to no smearing, with no zero-point, thermal or entropy terms and no spin–orbit coupling. They hold for this slab and coverage, and the slab's size wasn't varied for this case.", "The adatom stands for one that a step edge, an ion or earlier etching has supplied, and the cost of making it isn't included. Real metals often etch through a thicker reacted layer, or as dimers and trimers, which weren't calculated."], "doubts": ["The leaving molecule has an open shell, for which semilocal DFT without spin–orbit coupling is less sure. That bears only on the energies to the gas."], "reacting_bonds": {"mechanism_searched": "The adatom binds one more I, which may also stay bound to the terrace. The path ends at the adsorbed CuI₂, if that has a minimum, and the desorption is then given only as an energy.", "bonds_to_form": ["Cu65–I67"], "bonds_free_to_break_or_stay": ["Cu55–I67", "Cu58–I67", "Cu59–I67"]}, "outcome": "One saddle was found on the path. The step's largest rise is from the path's end to the products apart. At the path's end the new ligand is on 2 terrace atoms.", "values": [{"quantity": "barrier", "definition": "The energy of the saddle less that of the surface before the step.", "eV": {"r²SCAN+rVV10": 0.02, "rev-vdW-DF2": 0.01, "RPBE": 0.0}, "agreement": "The slab's 2 methods with dispersion span 0.01 eV.", "zero_point_term_to_add_eV": {"r²SCAN+rVV10": 0.0}}, {"quantity": "reverse barrier", "definition": "The energy of the saddle less that of the path's end.", "eV": {"r²SCAN+rVV10": 0.03, "rev-vdW-DF2": 0.03, "RPBE": 0.04}, "agreement": "The slab's 2 methods with dispersion span 0.00 eV.", "zero_point_term_to_add_eV": {"r²SCAN+rVV10": 0.0}}, {"quantity": "largest rise", "definition": "Each method's own largest rise from one state to a later one, between the reactants and the products, among the states that it calculated. In r²SCAN+rVV10 it's from the path's end to the products apart.", "eV": {"r²SCAN+rVV10": 3.88, "rev-vdW-DF2": 3.26, "RPBE": 1.59}, "agreement": "The slab's 2 methods with dispersion span 0.62 eV, or 16% of r²SCAN+rVV10's value.", "zero_point_term_to_add_eV": {"r²SCAN+rVV10": -0.02}}, {"quantity": "reaction energy", "definition": "The energy of the products apart less that of the surface before the step. It's negative where the step releases energy. The surface after is the lowest of 3 relaxed forms.", "eV": {"r²SCAN+rVV10": 3.86, "rev-vdW-DF2": 3.24, "RPBE": 1.55}, "agreement": "The slab's 2 methods with dispersion agree on the sign, and span 0.62 eV, or 16% of r²SCAN+rVV10's value. RPBE, without dispersion, has the same sign as r²SCAN+rVV10.", "zero_point_term_to_add_eV": {"r²SCAN+rVV10": -0.02}}, {"quantity": "reaction energy before anything leaves", "definition": "The energy of the path's end less that of the surface before the step. The path's end may not be the adsorbed product's lowest form.", "eV": {"r²SCAN+rVV10": -0.01, "rev-vdW-DF2": -0.02, "RPBE": -0.04}, "agreement": "The slab's 2 methods with dispersion agree on the sign, and span 0.01 eV.", "zero_point_term_to_add_eV": {"r²SCAN+rVV10": 0.0}}, {"quantity": "desorption energy of what leaves", "definition": "The energy of the products apart less that of the path's end. It includes the surface's relaxation afterwards, and no barrier to it was searched for. The path's end may not be the adsorbed product's lowest form.", "eV": {"r²SCAN+rVV10": 3.88, "rev-vdW-DF2": 3.26, "RPBE": 1.59}, "agreement": "The slab's 2 methods with dispersion agree on the sign, and span 0.62 eV, or 16% of r²SCAN+rVV10's value. RPBE, without dispersion, has the same sign as r²SCAN+rVV10.", "zero_point_term_to_add_eV": {"r²SCAN+rVV10": -0.02}}, {"quantity": "reaction energy to the lowest adsorbed product found", "definition": "The energy of the lowest adsorbed product of a separate search, to which no path was calculated, less that of the surface before the step. In it the adatom is on 4 terrace atoms, and has I at 2.60 Å (on 2 terrace atoms) and I at 2.60 Å (on 2 terrace atoms).", "eV": {"r²SCAN+rVV10": -0.36, "rev-vdW-DF2": -0.31, "RPBE": -0.39}, "agreement": "The slab's 2 methods with dispersion agree on the sign, and span 0.05 eV, or 14% of r²SCAN+rVV10's value. RPBE, without dispersion, has the same sign as r²SCAN+rVV10."}, {"quantity": "desorption energy from the lowest adsorbed product found", "definition": "The energy of the products apart less that of this adsorbed product. No barrier to it was searched for.", "eV": {"r²SCAN+rVV10": 4.23, "rev-vdW-DF2": 3.56, "RPBE": 1.94}, "agreement": "The slab's 2 methods with dispersion agree on the sign, and span 0.67 eV, or 16% of r²SCAN+rVV10's value. RPBE, without dispersion, has the same sign as r²SCAN+rVV10."}], "notes": ["In the surface after the step the other adsorbed I atoms are in the lowest arrangement that was relaxed for this record, so the energies to the gas include their rearranging.", "No rate is given, since the barrier or the vibrations that were calculated don't support one.", "rev-vdW-DF2's values are less sure, since the program warned of the leaving gas (fractionally occupied shell)."], "states": {"about": "All of these are r²SCAN+rVV10's, unless a key names another method. An atom's number is its place in the cell, and a bonded neighbour is any atom within about 1.3 times the sum of the covalent radii, which at a saddle can be a mere contact. Energies count from the surface before the step, with any arriving gas far away. An imaginary wavenumber is from DFT's curvature along a direction that the optimiser's model gave, so its size is a lower limit. Atoms' moments are Hirshfeld's. Where a molecule has no bound empty level, its LUMO is a state of its box. A d band's centre is taken from 10 eV below the Fermi level to 5 eV above. The dipole is the whole cell's, and is positive where its positive end is on top.", "in_order": [{"state": "the surface before the step", "is": "a minimum", "energy_eV": 0.0, "lengths_Å": {"Cu65–I67": 3.69, "Cu55–I67": 2.97, "Cu58–I67": 2.58, "Cu59–I67": 2.77}, "bonded_neighbours_Å": {"Cu55": "8 Cu at 2.51 to 2.58, I70 2.68, I67 2.97", "Cu58": "8 Cu at 2.43 to 2.57, I67 2.58", "Cu59": "8 Cu at 2.48 to 2.54, I67 2.77", "Cu65": "Cu50 2.35, Cu49 2.41, Cu54 2.45, Cu53 2.46, I66 2.68", "I67": "Cu58 2.58, Cu54 2.76, Cu59 2.77, Cu55 2.97"}, "bader_charges_e": {"Cu55": 0.13, "Cu58": 0.08, "Cu59": 0.07, "Cu65": 0.16, "I67": -0.33}, "work_function_eV": 4.51, "d_band_centres_from_the_fermi_level_eV": {"Cu55": -2.73, "Cu58": -2.76, "Cu59": -2.63, "Cu65": -2.4}, "dipole_e_Å": 0.07}, {"state": "the path's start", "is": "a minimum", "energy_eV": 0.0, "lengths_Å": {"Cu65–I67": 3.69, "Cu55–I67": 2.98, "Cu58–I67": 2.58, "Cu59–I67": 2.77}}, {"state": "the saddle", "is": "a saddle", "energy_eV": 0.02, "lengths_Å": {"Cu65–I67": 3.2, "Cu55–I67": 3.15, "Cu58–I67": 2.61, "Cu59–I67": 3.19}, "angles_deg": {"Cu55–I67–Cu65": 82, "Cu58–I67–Cu65": 97, "Cu59–I67–Cu65": 121}, "imaginary_wavenumber_per_cm": 26, "bonded_neighbours_Å": {"Cu55": "8 Cu at 2.50 to 2.60, I70 2.67", "Cu58": "8 Cu at 2.46 to 2.56, I67 2.61", "Cu59": "8 Cu at 2.47 to 2.51", "Cu65": "Cu50 2.37, Cu54 2.41, Cu49 2.45, Cu53 2.48, I66 2.68", "I67": "Cu58 2.61, Cu54 2.65"}, "bader_charges_e": {"Cu55": 0.12, "Cu58": 0.08, "Cu59": 0.04, "Cu65": 0.19, "I67": -0.35}, "work_function_eV": 4.55, "dipole_e_Å": 0.04}, {"state": "the path's end", "is": "a minimum", "energy_eV": -0.01, "lengths_Å": {"Cu65–I67": 2.73, "Cu55–I67": 3.47, "Cu58–I67": 2.75, "Cu59–I67": 3.69}, "bonded_neighbours_Å": {"Cu55": "8 Cu at 2.47 to 2.61, I70 2.64", "Cu58": "8 Cu at 2.49 to 2.58, I67 2.75", "Cu59": "8 Cu at 2.46 to 2.50", "Cu65": "Cu54 2.40, Cu50 2.40, Cu53 2.50, Cu49 2.50, I66 2.71, I67 2.73", "I67": "Cu54 2.65, Cu65 2.73, Cu58 2.75"}, "bader_charges_e": {"Cu55": 0.1, "Cu58": 0.09, "Cu59": 0.0, "Cu65": 0.22, "I67": -0.35}, "work_function_eV": 4.59, "dipole_e_Å": 0.02}, {"state": "the surface after the step", "is": "a minimum", "bonded_neighbours_Å": {"Cu55": "8 Cu at 2.47 to 2.58, I69 2.71", "Cu58": "8 Cu at 2.46 to 2.54, I70 2.71", "Cu59": "8 Cu at 2.47 to 2.58, I69 2.71"}, "bader_charges_e": {"Cu55": 0.07, "Cu58": 0.07, "Cu59": 0.07}, "work_function_eV": 4.45, "dipole_e_Å": 0.1}, {"state": "the leaving gas", "is": "a molecule of CuI₂", "lengths_Å": {"Cu65–I67": 2.35}, "bonded_neighbours_Å": {"Cu65": "I67 2.35, I66 2.35", "I67": "Cu65 2.35"}, "bader_charges_e": {"Cu65": 0.49, "I67": -0.25}, "moments_muB": {"molecule": 1.0, "I66": 0.34, "I67": 0.34, "Cu65": 0.33}, "homo_lumo_gap_eV": {"r²SCAN+rVV10": 0.25}}]}, "structures": {"about": "Positions in Å of the reacting groups and the atoms that hold them, with the vacuum along +z. The minima and saddles are r²SCAN+rVV10's. The slab is periodic in its plane, so two bonded atoms may be printed a cell apart.", "the path's start": "Cu49 5.02 5.02 11.34; Cu50 5.05 7.58 11.27; Cu53 7.50 5.05 11.43; Cu54 7.59 7.53 11.38; Cu55 7.58 10.05 11.39; Cu58 10.15 7.52 11.32; Cu59 10.10 10.07 11.37; Cu62 2.56 7.59 11.37; Cu65 6.14 6.38 12.98; I66 3.99 7.79 13.74; I67 9.10 8.53 13.45", "the saddle": "Cu49 5.04 5.03 11.37; Cu50 5.03 7.57 11.28; Cu53 7.52 5.03 11.41; Cu54 7.57 7.53 11.33; Cu55 7.59 10.04 11.37; Cu58 10.13 7.56 11.35; Cu59 10.10 10.07 11.32; Cu62 2.55 7.59 11.38; Cu65 6.22 6.43 12.99; I66 4.02 7.77 13.74; I67 8.86 8.15 13.56", "the path's end": "Cu49 5.06 5.04 11.39; Cu50 5.02 7.55 11.28; Cu53 7.53 5.04 11.39; Cu54 7.57 7.55 11.29; Cu55 7.59 10.04 11.34; Cu58 10.08 7.59 11.40; Cu59 10.10 10.08 11.28; Cu62 2.51 7.59 11.40; Cu65 6.30 6.49 13.01; I66 4.00 7.74 13.72; I67 8.61 7.74 13.72"}, "run_times": ["search for an adatom's site with the learned potential PET-MAD and D3(BJ), 2 runs (70 atoms): 246 to 372 s each on 16 vCPUs (AMD EPYC, Intel Xeon).", "r²SCAN+rVV10 relaxation, with the learned potential PET-MAD choosing the steps, 10 runs (67 to 70 atoms): 87 to 251 s each on 16 vCPUs (AMD EPYC, AMD EPYC 9755, Intel Xeon, Intel Xeon 6975P-C).", "r²SCAN+rVV10 single point, with a search for lower electronic states, 13 runs (67 to 70 atoms): 426 to 1,948 s each on 16 vCPUs (AMD EPYC, AMD EPYC 9755, Intel Xeon).", "r²SCAN+rVV10 relaxations of a molecule in the DFT code, from several shapes and spins (3 atoms): 856 s on 8 vCPUs (AMD EPYC).", "starts for a second search with the learned potential PET-MAD and D3(BJ), 2 runs (70 atoms): 133 to 169 s each on 8 vCPUs (AMD EPYC).", "searches for saddles and their ends with a learned potential, and not DFT, 2 runs (70 atoms): 10 to 13 s each on one shared H100.", "single points on a second search's paths with the learned potential PET-MAD and D3(BJ), 2 runs (70 atoms): 31 to 34 s each on 4 vCPUs (Intel Xeon).", "search for the step's paths with the learned potential PET-MAD and D3(BJ), 2 runs (70 atoms): 402 to 603 s each on 16 vCPUs (AMD EPYC, Intel Xeon).", "r²SCAN+rVV10 search for saddles and their ends in the DFT code, with the learned potential PET-MAD choosing the steps (70 atoms): 1,543 s on 16 vCPUs (Intel Xeon).", "relaxations with the learned potential PET-MAD and D3(BJ) (67 atoms): 396 s on 8 vCPUs (AMD EPYC).", "r²SCAN+rVV10 relaxation of a molecule in the DFT code, with the learned potential PET-MAD choosing the steps, 2 runs (3 atoms): 140 to 232 s each on 8 vCPUs (AMD EPYC, Intel Xeon).", "r²SCAN+rVV10 single point of a molecule in the DFT code, with a search for lower electronic states, 2 runs (3 atoms): 102 to 117 s each on 8 vCPUs (AMD EPYC, Intel Xeon).", "rev-vdW-DF2 single point of a molecule in the DFT code, with a search for lower electronic states (3 atoms): 142 s on 8 vCPUs (Intel Xeon).", "RPBE single point of a molecule in the DFT code, with a search for lower electronic states (3 atoms): 88 s on 8 vCPUs (Intel Xeon).", "rev-vdW-DF2 single point, with a search for lower electronic states, 2 runs (70 atoms): 395 to 499 s each on 16 vCPUs (AMD EPYC 9755, Intel Xeon).", "RPBE single point, with a search for lower electronic states, 2 runs (70 atoms): 366 to 471 s each on 16 vCPUs (Intel Xeon).", "rev-vdW-DF2 single points on 3 structures in the DFT code, with a search for lower electronic states (70 atoms): 1,598 s on 16 vCPUs (AMD EPYC 9755).", "RPBE single points on 3 structures in the DFT code, with a search for lower electronic states (70 atoms): 1,820 s on 16 vCPUs (Intel Xeon).", "r²SCAN+rVV10 force constants by finite differences in the DFT code, 4 runs (67 to 70 atoms): 2,117 to 5,220 s each on 16 vCPUs (Intel Xeon, Intel Xeon 6975P-C).", "r²SCAN+rVV10 force constants by finite differences in the DFT code (3 atoms): 363 s on 8 vCPUs (Intel Xeon)."]}